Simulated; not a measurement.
{"step": "H2O* + O* → 2 OH*", "covered_by": "AlCl*, 6 in the cell, or 6.6 a nm²", "face": "CoAl(110)", "about": "Part of a network of reactions for the thermal atomic layer deposition of CoAl on itself. The slab was cut from the crystal at rev-vdW-DF2's lattice (a = 2.839 Å), and is 6.2 Å thick, with its lowest 50% of atoms held and Al and Co outermost. It's the face that NiAl and RhAl have lowest in rev-vdW-DF2, and its surface energy is 5% above that of CoAl's own lowest, (210), at the middle of the film's range of chemical potentials. In rev-vdW-DF2's tests of this slab with Cl, CO and an adatom, a finer k-mesh than the energies' moved an energy of adsorption by up to 0.02 eV (0.8%), a wider cell (where the site was the same) by 0.006 eV (0.3%), and more held layers by 0.04 eV (1.9%), where the percentages are of those energies' mean size. The clean slab has no moment in rev-vdW-DF2, but r²SCAN+rVV10 has a magnetic state that is 41 meV an atom lower, which isn't used.", "method": "Plane-wave PAW DFT in our DFT code. rev-vdW-DF2 made the structures and vibrations, from starts that learned potentials proposed, and r²SCAN+rVV10, optB88-vdW and RPBE are single points on those structures. optB88-vdW is close kin to rev-vdW-DF2, so their agreement shows little. RPBE has no dispersion, so it binds large fragments too weakly, to the slab and to each other. A star marks what is adsorbed. Energies are electronic, with no zero-point energy unless they say so. PET-MAD ran with D3 dispersion. The slab is Al32Co32, with its lowest 32 atoms held, in a cell of 0.91 nm² by 22.5 Å, with a dipole correction. Its k-mesh is 2×2 shifted for structures and 3×3 shifted for energies, which are extrapolated from a Gaussian smearing of 0.2 eV. Each energy had a search for lower electronic states. rev-vdW-DF2's also tested for a magnet, and the other methods have spin only where it found one. In a bond or a structure the slab's atoms are marked (s) and the layer's (l), and z is from the slab's highest atom under the layer alone. Atoms count as bonded within 1.22 times the sum of their covalent radii plus 0.1 Å, and hollows of different stacking aren't told apart. Wavenumbers are with the slab held still, so by the reduced mass the stretch of a bond to one of its atoms is too low, by up to about half where that atom is much the lighter. The layer is held still too, so the stretch of a heavy atom's bond to one of its light atoms can be several times too low. The layer's copies are spectators, and whatever the equation names is added to them. Every structure has that same count, which stay whole on the slab but are arranged anew, and its energy is taken against the layer alone, as its own search arranged it, which needn't be the lowest way. What is added can squeeze the spectators into the rest of a small cell, which can cost more than on a wide face at this coverage. Only a metal atom that is added, bare or in a complex, may bond to spectators, and not if one of its ligands is their like. Any other bond to one counts as another species, and so as another step. Whether such a layer would form, or last at a process's temperature, isn't tested here. Each reactant and product is at its lowest found, in a cell of its own with the whole layer.", "the_layer_alone_in_rev-vdW-DF2": {"copies_by_their_bonds": {"Al to 2 Al and 2 Co": 6}, "contacts_of_bonding_length_between_copies": {"Al–Cl": 6, "Al–Al": 4}}, "search": "The learned potential PET-MAD began 18 scans and 40 guesses with the bonds half made, tried tops in 64 further arrangements of the spectators, and refined the lowest. DFT tried 1 of its lowest paths, and a lower one may exist. Moves between sites, of the spectators too, are taken to be faster than the step.", "known_errors": ["Against 15 barriers of small molecules on Ru, Rh, Ir and NiAl, derived from measurements (three are those of functionals that match molecular beams, one of them RPBE), the mean absolute error was 0.41 eV (46% of the mean size) in rev-vdW-DF2, 0.50 (55%) in r²SCAN+rVV10, 0.35 (39%) in optB88-vdW and 0.16 (18%) in RPBE. On average rev-vdW-DF2 put the 7 from the gas 0.56 eV (77%) too low, the 5 splittings on the surface 0.29 eV (31%) too low and the 3 recombinations 0.28 eV (22%) too high. In rev-vdW-DF2, 29 differences between them of over 0.2 eV (0.87 on average) were 58% off, and 86% had the right sign. So rev-vdW-DF2 missed our pass mark (0.2 eV and 25%, with differences under 50% off and 85% right in sign). RPBE met it. Trends between faces are barely tested. No measured case had a halogen, a precursor or a large ligand, or was on Mo or a silicide.", "That check is of clean faces. Among spectators only two values were checked, water's binding among O on Ru and CO's barrier to burning among O on Rh (with 0.44 of a layer, against the measured 0.5), and the mean absolute error was 0.18 eV (20% of the mean size) in rev-vdW-DF2, 0.33 (37%) in r²SCAN+rVV10, 0.18 (21%) in optB88-vdW and 0.27 (30%) in RPBE. These are too few for a pass.", "A lower arrangement may exist. A fragment that is no step's reactant has seldom had such a start.", "Of 161 random states and tops on covered faces, a search twice as long from another seed found one lower by over 0.1 eV for 29 (18%), by 1.12 eV at most, and only a higher one for 25. It found one for 1 of the 2 that had none.", "In 14 random cases with no spin in the narrower cells, VASP's r²SCAN+rVV10 gave the saddles' heights over their two ends within 0.008 eV of this program's on average (1.0% of their mean size), and 0.04 eV at worst."], "outcome": "The top is a saddle that was converged on DFT's forces, with a negative curvature along its mode. DFT relaxations from its two sides gave the structures before and after it. Those could stop at 0.05 eV/Å, so either may be a shelf and no true minimum.", "top_above_the_reactants_eV": {"covered": {"rev-vdW-DF2": 0.19, "r²SCAN+rVV10": 0.38, "optB88-vdW": 0.19, "RPBE": 0.31, "range": "0.19 eV, 71% of their mean size (0.19 eV without RPBE)"}, "clean": {"rev-vdW-DF2": -0.09, "r²SCAN+rVV10": -0.09, "optB88-vdW": -0.06, "RPBE": 0.04}}, "top_above_the_products_eV": {"covered": {"rev-vdW-DF2": 0.54, "r²SCAN+rVV10": 0.85, "optB88-vdW": 0.53, "RPBE": 0.47, "range": "0.38 eV, 64% of their mean size (0.32 eV without RPBE)"}, "clean": {"rev-vdW-DF2": 0.42, "r²SCAN+rVV10": 0.76, "optB88-vdW": 0.39, "RPBE": 0.22}}, "reaction_energy_eV": {"covered": {"rev-vdW-DF2": -0.35, "r²SCAN+rVV10": -0.47, "optB88-vdW": -0.34, "RPBE": -0.16, "range": "0.31 eV, 94% of their mean size (0.13 eV without RPBE)", "signs": "agree"}, "clean": {"rev-vdW-DF2": -0.51, "r²SCAN+rVV10": -0.85, "optB88-vdW": -0.46, "RPBE": -0.18}}, "rise_of_the_top_from_the_clean_face_eV": {"rev-vdW-DF2": 0.5, "r²SCAN+rVV10": 0.57, "optB88-vdW": 0.46, "RPBE": 0.69, "range": "0.23 eV, 41% of their mean size (0.11 eV without RPBE)", "signs": "agree"}, "rates": {"about": "By transition-state theory, at kT/h over the highest in free energy of the top and the two sides, with no tunnelling, diffusion or count of equivalent paths. Where two fragments meet, a constant is per site, and is to be multiplied by both coverages. The adsorbate's atoms vibrate harmonically on a rigid slab, with imaginary modes and those under 50 cm⁻¹ raised to that, which understates the entropy of what is loosely bound. They leave out the layer's own vibrations and the entropy of its arrangements.", "°C": [200, 300, 400], "forward": {"rev-vdW-DF2_zero_point_change_to_the_top_eV": -0.11, "rev-vdW-DF2_prefactor_over_the_top_at_300_°C_per_s": "1.3e+12", "log10_rate_constant_per_s": {"rev-vdW-DF2": [11.3, 11.4, 11.5], "r²SCAN+rVV10": [9.3, 9.8, 10.1], "optB88-vdW": [11.3, 11.5, 11.5], "RPBE": [10.0, 10.3, 10.6], "range": [2.0, 1.7, 1.4], "range_without_RPBE": [2.0, 1.7, 1.4]}}, "backward": {"rev-vdW-DF2_zero_point_change_to_the_top_eV": -0.1, "rev-vdW-DF2_prefactor_over_the_top_at_300_°C_per_s": "5.1e+12", "log10_rate_constant_per_s": {"rev-vdW-DF2": [8.0, 8.8, 9.4], "r²SCAN+rVV10": [4.7, 6.1, 7.1], "optB88-vdW": [8.2, 9.0, 9.5], "RPBE": [8.7, 9.4, 9.9], "range": [4.0, 3.3, 2.8], "range_without_RPBE": [3.5, 2.9, 2.4]}}}, "in_rev-vdW-DF2": {"apart": {"H2O*": "O to 1 Co", "O*": "O to 2 Al and 1 Co", "OH*": "O to 2 Al and 1 Co"}, "along_the_path": {"before": {"eV_against_the_top_on_the_structures_mesh": -0.23, "parting_O1–H3_Å": 1.0, "forming_H3–O4_Å": 1.82, "bonded": "O to 1 Al; O to 2 Al and 1 Co"}, "top": {"eV_against_the_top_on_the_structures_mesh": 0.0, "parting_O1–H3_Å": 1.28, "forming_H3–O4_Å": 1.21, "bonded": "O to 1 Al; O to 2 Al and 1 Co"}, "after": {"eV_against_the_top_on_the_structures_mesh": -0.09, "parting_O1–H3_Å": 1.75, "forming_H3–O4_Å": 1.01, "bonded": "O to 1 Al; O to 2 Al and 1 Co"}}, "at_the_top": {"bonds_to_the_slab_Å": {"O1–Al(s)": [1.95], "O4–Al(s)": [1.89, 1.99], "O4–Co(s)": [2.01]}, "own_bonds_Å": {"O1–H2": 0.98, "H3–O4": 1.21}, "bader_charge_e": -1.63, "bader_charges_e": {"O1": -1.32, "H2": 0.55, "H3": 0.61, "O4": -1.47}, "work_function_eV": {"the_layer_alone": 4.66, "with_it": 4.55}, "wavenumbers_cm-1": "932i 151 245 332 377 450 479 606 832 1222 1487 3557", "to_the_nearest_spectators_Å": ["H2–Cl(l) 2.34", "O1–Al(l) 3.20", "O1–Al(l) 3.42"], "structure_Å": "O1 0.00 0.00 2.03; H2 -0.09 0.67 2.75; H3 1.23 -0.23 1.76; O4 2.26 -0.50 1.19; Al(s) -0.97 0.20 0.36; Al(s) 3.73 0.31 0.13; Al(s) 2.13 -1.98 0.02; Co(s) 1.32 0.38 -0.36; Cl(l) -1.42 2.36 3.65; Al(l) -0.97 -3.03 1.71; Al(l) -2.99 1.66 1.91"}}, "notes": ["Where a top lies below the reactants or the products, the barrier is only the rise to the higher of those."], "doubts": ["Some of these results are doubtful; see the notes after them."], "notes_on_the_results": {"doubts": ["In rev-vdW-DF2 1 of 5 starts of H2O* didn't stay as they were. The lowest of those bonded to a spectator, or changed or pushed off one, 0.17 eV below the given state, which may be short-lived."]}, "run_times": ["a search for a fragment's layers with the learned potential PET-MAD (84 atoms): 1,362 s on 16 vCPUs (AMD EPYC).", "anneals by molecular dynamics, and relaxations with a learned potential, and not DFT (76 atoms): 79 s on one shared H100.", "relaxations with a learned potential, and not DFT (76 atoms): 1 s on one shared H100.", "rev-vdW-DF2 relaxation of a slab in our DFT code, 5 runs (76 atoms): 34 to 46 s each on 16 vCPUs (AMD EPYC, Intel Xeon).", "rev-vdW-DF2 single point on a slab in our DFT code, with a search for lower electronic states, 3 runs (76 to 80 atoms): 43 to 714 s each on 16 vCPUs (AMD EPYC, Intel Xeon).", "a search for a fragment's poses with the learned potential PET-MAD (67 atoms): 130 s on 16 vCPUs (AMD EPYC).", "a search for a step's saddles with the learned potential PET-MAD, 2 runs (68 to 80 atoms): 809 to 1,479 s each on 16 vCPUs (AMD EPYC, Intel Xeon).", "a search for a fragment's poses among spectators with the learned potential PET-MAD (79 atoms): 558 s on 16 vCPUs (Intel Xeon).", "rev-vdW-DF2 search for a saddle and its ends in our DFT code, with the learned potential PET-MAD choosing the steps (80 atoms): 293 s on 16 vCPUs (Intel Xeon).", "r²SCAN+rVV10 single point on a slab in our DFT code, with a search for lower electronic states, 2 runs (76 to 80 atoms): 95 to 124 s each on 16 vCPUs (AMD EPYC).", "optB88-vdW single point on a slab in our DFT code, with a search for lower electronic states, 2 runs (76 to 80 atoms): 55 to 83 s each on 16 vCPUs (AMD EPYC).", "RPBE single point on a slab in our DFT code, with a search for lower electronic states, 2 runs (76 to 80 atoms): 23 to 39 s each on 16 vCPUs (AMD EPYC).", "rev-vdW-DF2 force constants of an adsorbate by finite differences in our DFT code (80 atoms): 252 s on 16 vCPUs (AMD EPYC)."]}